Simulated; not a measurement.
{"formula": "Pb3Cu2I8", "space_group": "C2/m", "property": "orbital make-up of the electronic states", "method": {"name": "r²SCAN+rVV10, with Löwdin's projections of the states", "program": "our DFT code", "known_error": "In our tests on 61 crystals, our DFT code and VASP agreed within 0.05 eV on a centre and 1 point on a share nine times in ten, but another choice of orbitals often changes a share by 10 to 60% of itself, and typically moves a centre by 0.1 eV, or by 0.3 for an early metal's d and 0.7 for a metal's p."}, "notes": ["Our DFT code projects the states on free atoms' orbitals, made orthogonal by Löwdin's method, and our own script averages over energy, so counts and shares are approximate.", "A shell's centre is the mean energy of the middle 80% of its filled states, over all its element's atoms, and its marks are the means around their 10% and 90% points. Its count includes its share of the bonds, so a formally empty shell has one too.", "Energies are from the valence-band top, and states are counted down to −12 eV, or −17 for Pb 6s, Pb 6p and I 5p. A shell may have gaps between its marks, so its centre is a mean and needn't be a level. Weight in a distant band can pull a mark far out, and the centre too.", "The shares of the highest filled and the lowest empty state are means over any states that are degenerate with them. Those within 0.3 eV can differ, since a flatter band nearby can outweigh that state.", "The rest of the states lies in shells that aren't named, such as most elements' outer s, or in no orbital, as between the atoms. Most metals' empty p shells aren't projected on, so their neighbours' counts and shares take in part of that weight.", "These states are calculated without spin–orbit coupling, which would split I 5p and Pb 6p.", "The remaining notes are on the crystal's structure and ground state.", "r²SCAN binds monovalent Cu in halides too weakly against divalent Cu and the metal, by 0.3 to 0.5 eV for each Cu atom in our tests against measurement. So it makes the real CuCl, CuBr and CuI unstable, and halides with less Cu too stable.", "r²SCAN+rVV10 puts Cu's and Ag's filled d levels too high, so such a compound's gap is typically 1 to 2 eV too narrow, and can close.", "With spin–orbit coupling a gap in r²SCAN+rVV10 is usually too narrow, so it needn't be nearer the real one than the gap without."], "values": {"filled_shells": {"Pb 6s": {"electrons_per_atom": 2.0, "centre_eV": -7.45, "lower_mark_eV": -9.0, "upper_mark_eV": -1.8}, "Pb 6p": {"electrons_per_atom": 1.6, "centre_eV": null, "lower_mark_eV": null, "upper_mark_eV": -1.6}, "Cu 3d": {"electrons_per_atom": 9.8, "centre_eV": -1.08, "lower_mark_eV": -2.6, "upper_mark_eV": -0.3}, "I 5p": {"electrons_per_atom": 5.3, "centre_eV": -2.31, "lower_mark_eV": -3.8, "upper_mark_eV": -0.7}}, "shares_within_0.3_eV_of_the_valence_band_top_percent": {"Cu 3d": 53, "I 5p": 41, "Pb 6s": 2, "Pb 6p": 1, "the rest": 2}, "shares_within_0.3_eV_of_the_conduction_band_bottom_percent": {"Pb 6p": 52, "I 5p": 16, "Cu 3d": 1, "the rest": 31}, "shares_of_the_highest_filled_state_percent": {"I 5p": 49, "Cu 3d": 46, "Pb 6s": 3, "the rest": 1}, "shares_of_the_lowest_empty_state_percent": {"Pb 6p": 73, "I 5p": 2, "the rest": 24}}, "structure": {"cell": {"a": 15.21, "b": 8.964, "c": 7.748, "beta": 109.91}, "sites": [["Pb", "2a", 0, 0, 0], ["Pb", "4h", 0, 0.2557, 0.5], ["Cu", "4i", 0.4056, 0, 0.9366], ["I", "4i", 0.1329, 0, 0.7513], ["I", "4i", 0.3672, 0, 0.2315], ["I", "8j", 0.1306, 0.2593, 0.2484]], "relaxed_in": "r²SCAN+rVV10", "starting_structure": "a calculated one from the Alexandria database"}, "ground_state": {"method": "r²SCAN+rVV10", "program": "our DFT code", "energy_above_hull_meV_per_atom": 35, "magnetic_order": "none"}, "notes_on_the_results": {"notes": ["Part of Pb 6p lies far down, among the s bands, which pull its lower mark down to −11.7 eV, and can pull its centre too, which comes out at −3.80 eV, so neither is given as a value."]}, "run_times": {"this_property": ["Our DFT code, r²SCAN+rVV10 single point with density of states (13 atoms, 4×4×4 k-mesh, 8×8×8 k-mesh for the density of states): 89 s on 16 vCPUs (Intel Xeon)."]}}